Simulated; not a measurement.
{"series": "A metal's adatom takes a ligand from the terrace and desorbs (the metal and its face: Nb on Nb(110); the atoms of that element that it already has: 4; its other ligands, which are O atoms: 0; the atoms of that element on the cell's terrace: 4)", "what_changes": "the element that it takes", "about": "These values are gathered from the members' own records, and the series may have further members that aren't given here. A pair of members is compared in the methods that have both. The methods disagree on it if two put it in opposite orders, each by more than any stated margin, and it's otherwise too close to tell if one is within that margin. Signs are counted likewise. A percentage is null where the mean size is within the margin. Agreement between methods doesn't show that they're right.", "quantities": [{"quantity": "the reaction energy of the ligand's uptake, to the lowest adsorbed product found, in eV", "methods_and_checks": ["Plane-wave PAW DFT on slabs in the DFT code, with no zero-point terms. A learned potential proposed the structures, r²SCAN+rVV10 converged them, and any other method is a single point on those. This sort of step hasn't been checked against measurements. In a related check of 14 measured bonds of H, O, Cl and I atoms to metals, r²SCAN+rVV10 overbound by a mean 12% (28% in the four with a halogen), where RPBE erred by 5%. RPBE has no dispersion term, so can put a state that dispersion binds, as it does a large adsorbed molecule, far too high. The methods' agreement is therefore also counted without it."], "members": [{"member": "F", "r²SCAN+rVV10": 0.73, "rev-vdW-DF2": 0.78}, {"member": "Cl", "note": "Its own record lists a doubt.", "r²SCAN+rVV10": 1.01, "rev-vdW-DF2": 0.84, "RPBE": 0.57}, {"member": "Br", "note": "Its own record lists a doubt. One of its adsorbed product's ligands still sits in a hollow of the terrace.", "r²SCAN+rVV10": 0.85, "rev-vdW-DF2": 0.7, "RPBE": 0.35}]}, {"quantity": "the desorption energy of the lowest adsorbed product found, in eV", "methods_and_checks": ["Plane-wave PAW DFT on slabs in the DFT code, with no zero-point terms. A learned potential proposed the structures, r²SCAN+rVV10 converged them, and any other method is a single point on those. This sort of step hasn't been checked against measurements. In a related check of 14 measured bonds of H, O, Cl and I atoms to metals, r²SCAN+rVV10 overbound by a mean 12% (28% in the four with a halogen), where RPBE erred by 5%. RPBE has no dispersion term, so can put a state that dispersion binds, as it does a large adsorbed molecule, far too high. The methods' agreement is therefore also counted without it."], "members": [{"member": "F", "r²SCAN+rVV10": 3.43, "rev-vdW-DF2": 2.65}, {"member": "Cl", "note": "Its own record lists a doubt.", "r²SCAN+rVV10": 6.46, "rev-vdW-DF2": 5.66, "RPBE": 3.4}, {"member": "Br", "note": "Its own record lists a doubt. One of its adsorbed product's ligands still sits in a hollow of the terrace.", "r²SCAN+rVV10": 7.1, "rev-vdW-DF2": 6.25, "RPBE": 3.89}]}, {"quantity": "the reaction energy, to the product in the gas, in eV", "methods_and_checks": ["Plane-wave PAW DFT on slabs in the DFT code, with no zero-point terms. A learned potential proposed the structures, r²SCAN+rVV10 converged them, and any other method is a single point on those. This sort of step hasn't been checked against measurements. In a related check of 14 measured bonds of H, O, Cl and I atoms to metals, r²SCAN+rVV10 overbound by a mean 12% (28% in the four with a halogen), where RPBE erred by 5%. RPBE has no dispersion term, so can put a state that dispersion binds, as it does a large adsorbed molecule, far too high. The methods' agreement is therefore also counted without it."], "members": [{"member": "F", "r²SCAN+rVV10": 4.16, "rev-vdW-DF2": 3.43, "RPBE": 2.1}, {"member": "Cl", "note": "Its own record lists a doubt.", "r²SCAN+rVV10": 7.47, "rev-vdW-DF2": 6.5, "RPBE": 3.97}, {"member": "Br", "note": "Its own record lists a doubt. One of its adsorbed product's ligands still sits in a hollow of the terrace.", "r²SCAN+rVV10": 7.95, "rev-vdW-DF2": 6.95, "RPBE": 4.24}], "agreement": {"margin": 0.03, "all methods but RPBE": {"on_each_member's_sign": {"agree": 3, "disagree": 0}, "on_each_pair's_order": {"agree": 3, "disagree": 0}}, "all methods": {"on_each_member's_sign": {"agree": 3, "disagree": 0}, "on_each_pair's_order": {"agree": 3, "disagree": 0}}, "rev-vdW-DF2 against r²SCAN+rVV10": {"on_each_member's_sign": {"agree": 3, "disagree": 0}, "on_each_pair's_order": {"agree": 3, "disagree": 0}, "mean_difference": -0.9, "mean_absolute_difference_as_percent_of_the_mean_size": 13.8, "mean_absolute_difference_in_changes_between_members_as_percent_of_their_mean_size": 7.1}, "RPBE against r²SCAN+rVV10": {"on_each_member's_sign": {"agree": 3, "disagree": 0}, "on_each_pair's_order": {"agree": 3, "disagree": 0}, "mean_difference": -3.09, "mean_absolute_difference_as_percent_of_the_mean_size": 47.3, "mean_absolute_difference_in_changes_between_members_as_percent_of_their_mean_size": 43.5}}}]}